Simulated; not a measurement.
{"formula": "Ba4Nd2Cu2O9", "space_group": "P-4n2", "property": "band gap and magnetic moments under pressure", "method": {"name": "r²SCAN, from cells of slightly less and more volume with the shape and atoms relaxed, at 0 K", "program": "our DFT code", "known_error": "In our tests of r²SCAN on nine mostly stiff crystals without moments, the gap's dE/d ln V was on average 1.0 eV from the measured one and its dE/dP 7 meV per GPa, though a soft crystal's error per GPa can be many times that, and those tests say nothing of a magnet's slopes; none of those tests used our PAW files with 4f in the core."}, "notes": ["With 4f held in the core, the band edges are those of the other electrons, and the real crystal may have a 4f level between them.", "The remaining notes are on the crystal's structure and ground state.", "Nd is calculated as trivalent, with its 4f electrons held in the core, so their moment and levels are left out. Its PAW file is pslibrary's, regenerated with an added f projector that was set by agreement with VASP.", "r²SCAN can choose the wrong magnetic order, or give one to a crystal that really has none."], "caution": "Some of these results are doubtful; see the notes after them.", "values": {"gap_slope_with_pressure_meV_per_GPa": 4.6, "gap_slope_with_log_volume_eV": -0.43, "least_direct_gap_slope_with_log_volume_eV": -0.44, "log_moment_slope_with_log_volume": -0.23, "hydrostatic_bulk_modulus_GPa": 93.4}, "structure": {"cell": {"a": 11.981, "c": 3.869}, "sites": [["Ba", "8i", 0.1126, 0.1706, 0.7572], ["Nd", "4f", 0.3892, 0.1108, 0.25], ["Cu", "4f", 0.1012, 0.3988, 0.25], ["O", "2a", 0, 0, 0], ["O", "4f", 0.2539, 0.2461, 0.25], ["O", "4g", 0.4065, 0.9065, 0.25], ["O", "8i", 0.0231, 0.7107, 0.2505]], "relaxed_in": "r²SCAN", "starting_structure": "a measured one from the Crystallography Open Database"}, "ground_state": {"method": "r²SCAN", "program": "our DFT code", "energy_above_hull_meV_per_atom": 0, "band_gap_eV": 1.34, "magnetic_order_without_4f_moments": "antiferromagnetic"}, "notes_on_the_results": {"notes": ["With 2% less and more volume (steps of 0.02 in ln V), and the shape and atoms relaxed, in the same magnetic order, the pressure changes by +1.96 and −1.77 GPa, which is a bulk modulus of 93.4 GPa. Each 1% of volume changes a by 0.35% and c by 0.29%.", "The r²SCAN gap changes by +8 meV when squeezed and by −9 meV when stretched, so dE/d ln V is −0.43 eV and dE/dP is 4.6 meV per GPa.", "The gap stays direct, so the least direct gap has nearly the same slope.", "The integral of the spin density's size, which is 0.10 μB per atom, changes by +0.44% when squeezed and by −0.48% when stretched, so d ln m/d ln V is −0.23.", "Its elastic constants didn't settle whether the structure is mechanically stable, and these results are for it with its symmetry kept.", "A slope of under 1 eV in the volume is within the method's error, so even its sign is unsure.", "The remaining notes are on the crystal's structure and ground state.", "Without a U, the gap in r²SCAN of a compound with moments on an open d shell can be several times too narrow."]}, "run_times": {"this_property": ["Our DFT code, r²SCAN relaxation in a fixed cell, 5 runs (68 atoms, 45 k-points, spin-polarised): from 2.0 min (2 steps) to 4.2 min (5 steps) on 16 vCPUs (AMD EPYC), summing to 15 min.", "Our DFT code, r²SCAN single point with band energies, 3 runs (68 atoms, 45 k-points, bands at 13 k-points, spin-polarised): 1.9 to 2.2 min each on 16 vCPUs (AMD EPYC), summing to 6.1 min.", "Together these used 5.7 vCPU-hours."]}}